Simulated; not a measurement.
{"formula": "La4Co2Ag5", "space_group": "P2/m", "property": "electric field gradients and quadrupole couplings", "method": {"name": "r²SCAN", "program": "dft", "known_error": "In our tests on 74 crystals, none a known magnet or with a U, 83 quadrupole couplings lay typically 10% from the measured ones, but small ones can be far off, and in four salts with nearly degenerate d orbitals Fe's Mössbauer splittings were mostly 1.6 to 3 times too large."}, "notes": ["The gradients are for atoms at rest. Vzz is the tensor's principal value of largest size. A coupling is the size of eQVzz/h, for the isotope's tabulated quadrupole moment Q (Stone, IAEA, INDC(NDS)-0833, 2021). A site's number counts its element's sites in the structure's order.", "The gradients are those of the magnetic state, whose order, uneven filling of the orbitals or slight distortion can give a site a gradient or an asymmetry that the structure's symmetry forbids. Where it makes a site's atoms differ, the largest is given. An NQR line leaves out the hyperfine field of that order, which would split it.", "The remaining notes are on the crystal's structure and ground state.", "r²SCAN puts the magnetic metals Cr, Fe and Co too low in energy beside many of their compounds, so one that has been made can seem unstable, most of all where that element is among its competing phases.", "r²SCAN can give a metal moments that are too large, or that the real one lacks, and can choose the wrong order."], "caution": "Some of these results are doubtful; see the notes after them.", "structure": {"cell": {"a": 7.448, "b": 4.067, "c": 8.718, "beta": 93.34}, "sites": [["La", "2m", 0.2668, 0, 0.592], ["La", "2m", 0.2989, 0, 0.1527], ["Co", "2n", 0.4376, 0.5, 0.3784], ["Ag", "1b", 0, 0.5, 0], ["Ag", "2n", 0.0596, 0.5, 0.3382], ["Ag", "2n", 0.3488, 0.5, 0.8712]], "relaxed_in": "r²SCAN", "starting_structure": "a calculated one from the Alexandria database"}, "values": {"sites": {"La1": {"Vzz_1e21_V_per_m2": -5.41, "asymmetry": 0.37, "isotope": "139La", "quadrupole_coupling_size_MHz": 27.0, "highest_NQR_line_MHz": 5.7}, "La2": {"Vzz_1e21_V_per_m2": -4.16, "asymmetry": 0.07, "isotope": "139La", "quadrupole_coupling_size_MHz": 20.7, "highest_NQR_line_MHz": 4.44}, "Co": {"Vzz_1e21_V_per_m2": 4.01, "asymmetry": 0.74, "Vzz_axis": "along b", "isotope": "59Co", "quadrupole_coupling_size_MHz": 40.7, "highest_NQR_line_MHz": 8.22}, "Ag1": {"Vzz_1e21_V_per_m2": -12.8, "asymmetry": 0.64}, "Ag2": {"Vzz_1e21_V_per_m2": 9.03, "asymmetry": 0.32}, "Ag3": {"Vzz_1e21_V_per_m2": -10.5, "asymmetry": 0.65}}}, "ground_state": {"method": "r²SCAN", "program": "dft", "energy_above_hull_meV_per_atom": 97, "magnetic_order": "ferromagnetic", "kind_of_order_is_decided_in_this_method": false}, "notes_on_the_results": {"notes": ["By Löwdin's projections, Co's d orbitals hold 7.89 electrons, and dxy + dx²−y² − (dxz + dyz)/2 − dz² is −0.01, with z along the axis of Vzz. These counts move charge from anions to cations, so they compare only between sites with like neighbours, and to about 0.03 electron. A positive imbalance makes Vzz more positive, but uneven p orbitals, which aren't counted, often outweigh it.", "At La1, La2, Ag1, Ag2 and Ag3, a coarser mesh of k-points may change the gradient by up to a quarter, or by 0.04 × 10²¹ V/m² where it is small.", "The remaining notes are on the crystal's structure and ground state.", "The magnetic order is undecided, since the lowest states are too close to rank with confidence."]}, "run_times": {"this_property": ["r²SCAN single point with electric field gradients, 2 runs (11 atoms, spin-polarised): 47 s (336 k-points) and 90 s (720 k-points) on 16 vCPUs (AMD EPYC).", "r²SCAN single point (11 atoms, 360 k-points, spin-polarised): 2.9 min on 16 vCPUs (Intel Xeon).", "Together these used 82 vCPU-minutes."]}}